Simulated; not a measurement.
{"formula": "C14H19NO5S", "space_group": "P2_1", "property": "effective masses", "method": {"name": "r²SCAN+rVV10 without spin–orbit coupling or phonons, as the bare bands' conductivity masses, averaged over each edge's carriers at 300 K", "program": "The DFT code and BoltzTraP2 26.3.1"}, "notes": ["A carrier's mass is the harmonic mean over directions.", "The distance to the next band is the least at one k-point, among the states within 0.1 eV of the edge.", "Values are capped at 50 mₑ. A heavier mass is only rough, and the interpolation's noise can make it far too light.", "Coordinates of k are in the reciprocal axes of the conventional cell.", "The remaining notes are on the crystal's structure and ground state.", "In a crystal of molecules, the gap in r²SCAN+rVV10 was typically 35 to 45% narrower than by G₀W₀ in our tests."], "structure": {"cell": {"a": 10.769, "b": 5.709, "c": 11.959, "beta": 91.33}, "sites": [["C", "2a", 0.0109, 0, 0.2822], ["C", "2a", 0.0224, 0.4111, 0.4055], ["C", "2a", 0.0873, 0.8518, 0.6514], ["C", "2a", 0.093, 0.6444, 0.7123], ["C", "2a", 0.1211, 0.0573, 0.3396], ["C", "2a", 0.1246, 0.2635, 0.4024], ["C", "2a", 0.1383, 0.3336, 0.0304], ["C", "2a", 0.2553, 0.0381, 0.9191], ["C", "2a", 0.2317, 0.8964, 0.3344], ["C", "2a", 0.264, 0.2223, 0.0104], ["C", "2a", 0.3274, 0.1907, 0.2071], ["C", "2a", 0.3545, 0.0155, 0.3022], ["C", "2a", 0.3635, 0.4025, 0.9848], ["C", "2a", 0.4526, 0.8335, 0.2737], ["H", "2a", 0.0064, 0.8384, 0.2343], ["H", "2a", 0.0278, 0.5707, 0.4543], ["H", "2a", 0.0698, 0.2001, 0.0505], ["H", "2a", 0.1074, 0.4228, 0.9538], ["H", "2a", 0.1684, 0.9636, 0.6469], ["H", "2a", 0.1431, 0.4612, 0.0981], ["H", "2a", 0.1787, 0.5953, 0.7558], ["H", "2a", 0.189, 0.9018, 0.9408], ["H", "2a", 0.2063, 0.3105, 0.4518], ["H", "2a", 0.2243, 0.1191, 0.8407], ["H", "2a", 0.2131, 0.7574, 0.2736], ["H", "2a", 0.2496, 0.8116, 0.4151], ["H", "2a", 0.3456, 0.9574, 0.9052], ["H", "2a", 0.3479, 0.4667, 0.8998], ["H", "2a", 0.3612, 0.5501, 0.0422], ["H", "2a", 0.3818, 0.2951, 0.4187], ["H", "2a", 0.4555, 0.322, 0.9895], ["H", "2a", 0.4451, 0.7698, 0.1884], ["H", "2a", 0.4525, 0.6886, 0.3325], ["O", "2a", 0.3018, 0.0826, 0.1112], ["O", "2a", 0.3253, 0.3998, 0.223], ["O", "2a", 0.3694, 0.5668, 0.5216], ["O", "2a", 0.3913, 0.8664, 0.6663], ["O", "2a", 0.429, 0.4562, 0.7158], ["N", "2a", 0.4154, 0.1346, 0.3973], ["S", "2a", 0.4336, 0.6496, 0.6207]], "relaxed_in": "r²SCAN+rVV10", "starting_structure": "a measured one from the Crystallography Open Database"}, "values": {"electron_mass_mₑ": 11, "electron_masses_by_direction_mₑ": {"along b": 4.8, "at 20° from the normal to the ab plane": 23, "at 20° from a": 47}, "electron_density_of_states_mass_mₑ": 10, "effective_density_of_conduction_states_at_300_K_per_cm3": 8.2e+20, "conduction_bottom_at": "near k = (0.5, 0.44, −0.5)", "distance_to_the_next_conduction_band_eV": 0.0, "hole_mass_mₑ": 11, "hole_masses_by_direction_mₑ": {"along b": 3.7, "along c": "over 50", "along a": "over 50"}, "hole_density_of_states_mass_mₑ": 12, "effective_density_of_valence_states_at_300_K_per_cm3": 1e+21, "valence_top_at": "near k = (0.33, 0.4, 0)", "distance_to_the_next_valence_band_eV": 0.0}, "ground_state": {"method": "r²SCAN+rVV10", "program": "dft", "energy_above_hull_meV_per_atom": 194, "magnetic_order": "none"}, "notes_on_the_results": {"notes": ["Holes, whose edge lies at a point near k = (0.33, 0.4, 0): 3.73 mₑ along b, 86 along c and over 230 along a, with a harmonic mean of 10.6. Their density-of-states mass, with all bands and valleys, is 12.0 mₑ. At the edge's own wavevector, the next band lies 0.09 eV lower. Among the states within 0.1 eV of the edge, that vertical distance falls to zero."], "on_the_method": {"known_error": "We have no test on crystals of molecules or on bands as narrow as its electrons' and holes', whose masses depend strongly on the functional, and whose real carriers often hop as small polarons."}}, "run_times": {"this_property": ["r²SCAN+rVV10 single point with band energies, 7 runs (80 atoms, 16 k-points): from 27 s (bands at 2 k-points) to 6.8 min (bands at 320 k-points) on 16 vCPUs, summing to 16 min.", "BoltzTraP2, band interpolation and Boltzmann transport (80 atoms, 10 bands, 622 irreducible k-points): 12 s on 4 vCPUs (Intel Xeon).", "Together these used 4.3 vCPU-hours."]}}